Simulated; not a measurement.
{"formula": "Ca2MnTiO6", "space_group": "P2_1/c", "property": "magnetic ordering temperature, exchange couplings and magnons", "method": {"name": "r²SCAN+U (U = 1.7 eV on Mn and 1.4 eV on Ti) fit to collinear orders' energies, with a classical Monte Carlo", "program": "The DFT code and UppASD 6.0.2", "known_error": "On oxides and fluorides with a U it was mostly too low, and came within a quarter of the measured ordering temperature for 7 of 9 in our first test but only 1 of 11 in a second, where it gave 0.1 to 2 times the measured one, and it was far too high for a ferromagnetic iodide."}, "notes": ["These values belong to the calculated collinear order, which may well not be the real one, and another order would have others.", "The couplings are from the energies of collinear orders, with the relaxed crystal held. 21 runs were made, in cells of up to 40 atoms. The k-meshes have 24 to 48 points.", "The Curie–Weiss temperature is much rougher than an ordering temperature, and can have the wrong sign where couplings compete.", "A coupling's neighbours are the number of such pairs that an atom of its first site has, on average.", "With the same couplings, quantum spins S would have mean-field and Curie–Weiss temperatures (S + 1)/S times as large as these classical ones.", "With a U the couplings and magnons may still be too strong. Classical spins order too low, which can hide that in the temperature.", "The remaining notes are on the crystal's structure and ground state.", "In our tests on oxides, the gap in r²SCAN with a U missed measured ones by 0.5 eV on average, and was about as often too wide as too narrow.", "r²SCAN+U can choose the wrong magnetic order, or give one to a crystal that really has none."], "caution": "Some of these results are doubtful; see the notes after them.", "values": {"neel_temperature_K": 9.5, "mean_field_temperature_K": 21, "curie_weiss_temperature_K": -58, "model_keeps_the_order": true, "magnon_bandwidth_meV": 6.9, "fastest_magnon_speed_km_per_s": 3.9, "mean_spins_with_what_they_induce_μB": {"Mn": 3.0}, "chief_couplings": [{"pair": "Mn–Mn", "distance_Å": 5.31, "neighbours": 2, "spins": "parallel", "J_meV": -1.06}, {"pair": "Mn–Mn", "distance_Å": 5.33, "neighbours": 8, "spins": "opposed", "J_meV": -1.28}, {"pair": "Mn–Mn", "distance_Å": 5.36, "neighbours": 2, "spins": "parallel", "J_meV": -1.26}, {"pair": "Mn–Mn", "distance_Å": 7.55, "neighbours": 2, "spins": "parallel", "J_meV": -0.09}]}, "structure": {"cell": {"a": 5.31, "b": 5.363, "c": 9.209, "beta": 125.12}, "sites": [["Ca", "4e", 0.2421, 0.0378, 0.7495], ["Mn", "2a", 0, 0, 0], ["Ti", "2d", 0.5, 0, 0.5], ["O", "4e", 0.1715, 0.2159, 0.4635], ["O", "4e", 0.2472, 0.7094, 0.4631], ["O", "4e", 0.3167, 0.0146, 0.2464]], "relaxed_in": "r²SCAN+U (U = 1.7 eV on Mn and 1.4 eV on Ti)", "starting_structure": "a calculated one from the Materials Project"}, "ground_state": {"method": "r²SCAN+U", "program": "dft", "energy_above_hull_meV_per_atom": 0, "magnetic_order": "antiferromagnetic"}, "notes_on_the_results": {"notes": ["They are fitted to E = −Σ J e·e over pairs of unit vectors, so a positive J favours parallel spins. There are 7 couplings, out to 9.2 Å, which take in those of longer bonds. Of the couplings, 2 are too small to tell from none, and taken as none. The fit has no separate term for one bond within that reach. The fit misses the energies by 0.05 meV per spin, where those energies span 10 meV per spin.", "All of one atom's couplings add up to: Mn +5.45 meV. In such a sum each counts as positive where it favours this order. In the model, parallel spins lie 10 meV per spin above this order, with the structure held.", "Cooled in UppASD, the model ends in a spiral or canted state, 0.01 meV per spin below this order. That gain is only 0.2% of the cooled state's energy. In that state the Mn–Mn pairs at 5.33 Å that are opposed in this order have a mean cosine of −0.95, and the Mn–Mn pairs at 5.36 Å that are parallel in this order have a mean cosine of +0.81. That is so near to this order that it counts as the same.", "Couplings that oppose this order cancel 47% of those that favour it. The Monte Carlo's figure is sensitive to errors in that share.", "The magnons are from linear spin-wave theory without anisotropy. The long waves' speed in the slowest direction couldn't be settled.", "The remaining notes are on the crystal's structure and ground state.", "In rougher runs, whose k-points may differ, another magnetic order has nearly the lowest one's energy, and a gap in r²SCAN+U that is about 0.4 eV wider."]}, "run_times": {"this_property": ["r²SCAN+U single point, 20 runs (spin-polarised): from 11 s (20 atoms, 48 k-points) to 33 s (40 atoms, 24 k-points) on 16 vCPUs (AMD EPYC), summing to 6.5 min.", "r²SCAN+U single point (20 atoms, 48 k-points, spin-polarised): 19 s on 4 vCPUs (AMD EPYC).", "UppASD, classical Heisenberg Monte Carlo temperature scan with the model's ground state and spin waves (2 spins and 14 couplings per cell, supercells of some thousands of spins): 28 s on 16 vCPUs (AMD EPYC).", "Together these used 1.9 vCPU-hours."]}}